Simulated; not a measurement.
{"formula": "NbRh", "space_group": "Pmma", "property": "orbital make-up of the electronic states", "method": {"name": "r²SCAN, with Löwdin's projections of the states", "program": "our DFT code", "known_error": "In our tests on 61 crystals, our DFT code and VASP agreed within 0.05 eV on a centre and 1 point on a share nine times in ten, but another choice of orbitals often changes a share by 10 to 60% of itself, and typically moves a centre by 0.1 eV, or by 0.3 for an early metal's d and 0.7 for a metal's p."}, "notes": ["Our DFT code projects the states on free atoms' orbitals, made orthogonal by Löwdin's method, and our own script averages over energy, so counts and shares are approximate.", "A shell's centre is the mean energy of the middle 80% of its filled states, over all its element's atoms, and its marks are the means around their 10% and 90% points. Its count includes its share of the bonds, so a formally empty shell has one too.", "Energies are from the Fermi level, and states are counted down to −12 eV, or −17 for Nb 4d. A shell may have gaps between its marks, so its centre is a mean and needn't be a level. Weight in a distant band can pull a mark far out, and the centre too.", "Densities of states are of both spins, and are converged to about 5%, except beside narrow peaks and in dips. Those at the Fermi level are averaged over about 0.1 eV, so beside a steep edge they take in its tail.", "The rest of the states lies in shells that aren't named, such as most elements' outer s, or in no orbital, as between the atoms. Most metals' empty p shells aren't projected on, so their neighbours' counts and shares take in part of that weight.", "The remaining notes are on the crystal's structure and ground state.", "A real form can lie above another if it is made at high pressure or temperature. DFT can also misrank two forms, as r²SCAN puts rutile above anatase, and hcp Co above bcc."], "caution": "The crystal's structure or ground state is in some doubt; see the notes after the results.", "structure": {"cell": {"a": 4.563, "b": 2.816, "c": 4.894}, "sites": [["Nb", "2e", 0.25, 0, 0.1992], ["Rh", "2f", 0.25, 0.5, 0.6884]], "relaxed_in": "r²SCAN", "starting_structure": "a measured one from the Crystallography Open Database"}, "values": {"filled_shells": {"Nb 4d": {"electrons_per_atom": 4.1, "centre_eV": -2.54, "lower_mark_eV": -4.9, "upper_mark_eV": -0.3}, "Rh 4d": {"electrons_per_atom": 8.2, "centre_eV": -3.09, "lower_mark_eV": -4.8, "upper_mark_eV": -1.2}}, "states_at_the_fermi_level_per_eV_per_atom": 0.93, "mean_states_per_eV_per_atom_in_ranges_from_the_fermi_level": {"−1.5 to 0 eV": 0.93, "−0.3 to 0 eV": 0.97, "0 to 0.3 eV": 0.94, "0 to 1.5 eV": 0.82}, "shares_at_the_fermi_level_percent": {"Nb 4d": 66, "Rh 4d": 23, "the rest": 10}, "states_at_the_fermi_level_per_eV_per_atom_of_its_element": {"Nb 4d": 1.24, "Rh 4d": 0.44}}, "ground_state": {"method": "r²SCAN", "program": "our DFT code", "energy_above_hull_meV_per_atom": 25, "magnetic_order": "none", "kind_of_order_is_decided_in_this_method": false}, "notes_on_the_results": {"notes": ["Within 1.5 eV of the Fermi level the density of states, per eV and atom and averaged over about 0.1 eV, is highest (1.08) at the lower end of that range. Within 1.5 eV of the Fermi level it is lowest (0.63) at +0.90 eV.", "The remaining notes are on the crystal's structure and ground state.", "Another structure of this formula, a measured one (COD 2310202) in space group P4/mmm, lies 25 meV per atom below the crystal."]}, "run_times": {"this_property": ["Our DFT code, r²SCAN single point with density of states (4 atoms, 728 k-points, 4,830-point k-mesh for the density of states): 37 s on 4 vCPUs (Intel Xeon)."]}}